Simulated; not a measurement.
{"formula": "Er3Ir4Ge13", "space_group": "Pm-3n", "property": "orbital make-up of the electronic states", "method": {"name": "r²SCAN, with Löwdin's projections of the states", "program": "our DFT code", "known_error": "In our tests on 61 crystals, our DFT code and VASP agreed within 0.05 eV on a centre and 1 point on a share nine times in ten, but another choice of orbitals often changes a share by 10 to 60% of itself, and typically moves a centre by 0.1 eV, or by 0.3 for an early metal's d and 0.7 for a metal's p."}, "notes": ["Our DFT code projects the states on free atoms' orbitals, made orthogonal by Löwdin's method, and our own script averages over energy, so counts and shares are approximate.", "A shell's centre is the mean energy of the middle 80% of its filled states, over all its element's atoms, and its marks are the means around their 10% and 90% points. Its count includes its share of the bonds, so a formally empty shell has one too.", "Energies are from the Fermi level, and states are counted down to −12 eV, or −17 for Er 5d, Ge 4s and Ge 4p. A shell may have gaps between its marks, so its centre is a mean and needn't be a level. Weight in a distant band can pull a mark far out, and the centre too.", "Densities of states are of both spins, and are converged to about 5%, except beside narrow peaks and in dips. Those at the Fermi level are averaged over about 0.1 eV, so beside a steep edge they take in its tail.", "The rest of the states lies in shells that aren't named, such as most elements' outer s, or in no orbital, as between the atoms. Most metals' empty p shells aren't projected on, so their neighbours' counts and shares take in part of that weight.", "The d shell of Er is wide enough to take in part of the neighbours' states, so its weight in the filled states and at the Fermi level can be too high.", "These states are calculated without spin–orbit coupling, which would split Ir 5d.", "The remaining notes are on the crystal's structure and ground state.", "Er is calculated as trivalent, with its 4f electrons held in the core, so their moment and levels are left out. Its PAW file is pslibrary's, regenerated with an added f projector that was set by agreement with VASP."], "values": {"filled_shells": {"Er 5d": {"electrons_per_atom": 2.2, "centre_eV": -3.78, "lower_mark_eV": -9.5, "upper_mark_eV": -0.8}, "Ir 5d": {"electrons_per_atom": 8.0, "centre_eV": -3.78, "lower_mark_eV": -6.2, "upper_mark_eV": -1.7}, "Ge 4s": {"electrons_per_atom": 1.5, "centre_eV": -8.74, "lower_mark_eV": -11.6, "upper_mark_eV": -3.1}, "Ge 4p": {"electrons_per_atom": 2.6, "centre_eV": -3.84, "lower_mark_eV": -8.7, "upper_mark_eV": -0.9}}, "states_at_the_fermi_level_per_eV_per_atom": 0.33, "mean_states_per_eV_per_atom_in_ranges_from_the_fermi_level": {"−1.5 to 0 eV": 0.37, "−0.3 to 0 eV": 0.33, "0 to 0.3 eV": 0.25, "0 to 1.5 eV": 0.27}, "shares_at_the_fermi_level_percent": {"Ge 4p": 56, "Er 5d": 14, "Ir 5d": 14, "Ge 4s": 9, "the rest": 7}, "states_at_the_fermi_level_per_eV_per_atom_of_its_element": {"Er 5d": 0.32, "Ir 5d": 0.23, "Ge 4s": 0.046, "Ge 4p": 0.29}}, "structure": {"cell": {"a": 8.949}, "sites": [["Er", "6c", 0.25, 0, 0.5], ["Ir", "8e", 0.25, 0.25, 0.25], ["Ge", "2a", 0, 0, 0], ["Ge", "24k", 0, 0.1441, 0.3073]], "relaxed_in": "r²SCAN", "starting_structure": "a calculated one from the Materials Project"}, "ground_state": {"method": "r²SCAN", "program": "our DFT code", "energy_above_hull_meV_per_atom": 63, "magnetic_order_without_4f_moments": "none"}, "notes_on_the_results": {"notes": ["Within 1.5 eV of the Fermi level the density of states, per eV and atom and averaged over about 0.1 eV, is highest (0.66) at the lower end of that range. Within 1.5 eV of the Fermi level it is lowest (0.15) at +0.25 eV."]}, "run_times": {"this_property": ["Our DFT code, r²SCAN single point with density of states (40 atoms, 4×4×4 k-mesh, 8×8×8 k-mesh for the density of states): 6.3 min on 16 vCPUs (Intel Xeon)."]}}